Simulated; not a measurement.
{"formula": "ScZr3In4", "space_group": "P4/mmm", "property": "a calculation that gave no result", "of": {"calculation": "magnetocrystalline anisotropy", "settings": {"functional": "r2SCAN", "self-consistent": false}}, "method": {"name": "magnetocrystalline anisotropy, for the crystal as relaxed in r²SCAN", "program": "dft"}, "notes": ["The remaining notes are on the crystal's structure and ground state.", "r²SCAN can give a metal moments that are too large, or that the real one lacks, and can choose the wrong order."], "caution": "The crystal's structure or ground state is in some doubt; see the notes after the results.", "structure": {"cell": {"a": 3.156, "c": 17.673}, "sites": [["Sc", "1a", 0, 0, 0], ["Zr", "1b", 0, 0, 0.5], ["Zr", "2g", 0, 0, 0.2508], ["In", "2h", 0.5, 0.5, 0.1252], ["In", "2h", 0.5, 0.5, 0.3753]], "relaxed_in": "r²SCAN", "starting_structure": "a calculated one from the Alexandria database"}, "ground_state": {"method": "r²SCAN", "program": "dft", "energy_above_hull_meV_per_atom": 0, "magnetic_order": "ferromagnetic", "kind_of_order_is_decided_in_this_method": false}, "notes_on_the_results": {"notes": ["The anisotropy is not settled, since the spins' response to spin–orbit coupling could not be solved.", "The remaining notes are on the crystal's structure and ground state.", "The magnetic order is undecided, since the lowest states are too close to rank with confidence."]}, "run_times": {"this_calculation": ["r²SCAN single point with force-theorem magnetic anisotropy, stopped by an error (8 atoms, 288 k-points, spin-polarised): 41 s on 16 vCPUs (AMD EPYC)."]}}